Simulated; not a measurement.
{"formula": "C11H8Br3HgN3O", "space_group": "C2/m", "property": "spin–orbit splittings at the band edges", "method": {"name": "r²SCAN with spin–orbit coupling", "program": "dft", "known_error": "In our tests on 11 semiconductors with no atom heavier than tellurium, r²SCAN's split-off energies were typically 5% under the measured ones (in Carrier and Wei, arXiv:cond-mat/0403409), while its gaps are usually too narrow, and its spin splittings have had only one test against measurement (Sakano et al., arXiv:1205.3005)."}, "notes": ["The bands, and so the gap, were made self-consistent with spin–orbit coupling, with no atom moved.", "The crystal has an inversion, which with time reversal keeps every level twofold, so no band's spins are split.", "Coordinates of k are in the reciprocal axes of the conventional cell.", "The remaining notes are on the crystal's structure and ground state.", "In a crystal of molecules, the gap in r²SCAN+rVV10 was typically 35 to 45% narrower than by G₀W₀ in our tests."], "values": {"r²SCAN_gap_without_the_coupling_eV": 2.18, "r²SCAN_gap_with_the_coupling_eV": 2.2, "valence_top_at": "zone-boundary point k = (1, 0, −0.5)", "conduction_bottom_at": "Γ", "valence_spin_splitting_meV": 0, "valence_spin_splitting_coefficient_α_eV_Å": 0, "conduction_spin_splitting_meV": 0, "conduction_spin_splitting_coefficient_α_eV_Å": 0}, "structure": {"cell": {"a": 13.256, "b": 6.418, "c": 17.012, "beta": 103.19}, "sites": [["Hg", "4i", 0.1529, 0, 0.4579], ["C", "4i", 0.135, 0, 0.8563], ["C", "4i", 0.1457, 0, 0.9394], ["C", "4i", 0.1985, 0, 0.1228], ["C", "4i", 0.197, 0, 0.2698], ["C", "4i", 0.2205, 0, 0.8216], ["C", "4i", 0.2454, 0, 0.9895], ["C", "4i", 0.2537, 0, 0.2104], ["C", "4i", 0.3185, 0, 0.8728], ["C", "4i", 0.3323, 0, 0.9558], ["C", "4i", 0.3487, 0, 0.3666], ["C", "4i", 0.4044, 0, 0.3065], ["O", "4i", 0.1039, 0, 0.1024], ["N", "4i", 0.2458, 0, 0.3478], ["N", "4i", 0.2656, 0, 0.0734], ["N", "4i", 0.3572, 0, 0.2292], ["H", "4i", 0.0576, 0, 0.8179], ["H", "4i", 0.0781, 0, 0.9647], ["H", "4i", 0.1131, 0, 0.2546], ["H", "4i", 0.2114, 0, 0.7567], ["H", "4i", 0.3413, 0, 0.1031], ["H", "4i", 0.3871, 0, 0.4301], ["H", "4i", 0.4093, 0, 0.9949], ["H", "4i", 0.4884, 0, 0.3219], ["Br", "4i", 0.0284, 0, 0.6208], ["Br", "4i", 0.3098, 0, 0.5729], ["Br", "4i", 0.4381, 0, 0.8291]], "relaxed_in": "r²SCAN+rVV10", "starting_structure": "a measured one from the Crystallography Open Database"}, "ground_state": {"method": "r²SCAN+rVV10", "program": "dft", "energy_above_hull_meV_per_atom": 271, "magnetic_order": "none"}, "notes_on_the_results": {"notes": ["Without the coupling, neither edge is a threefold level that lies clear of the other bands, so no split-off energy is given."]}, "run_times": {"this_property": ["r²SCAN single point, 2 runs (54 atoms): 16 s (15 k-points) and 38 s (60 k-points) on 16 vCPUs (Intel Xeon).", "r²SCAN single point with band energies, 2 runs (54 atoms, 15 k-points): 23 s (bands at 22 k-points) and 45 s (bands at 46 k-points) on 16 vCPUs (Intel Xeon).", "r²SCAN+SOC single point with band energies (54 atoms, 15 k-points, with a search for the band edges over many further k-points): 57 s on 16 vCPUs (Intel Xeon).", "Together these used 48 vCPU-minutes."]}}